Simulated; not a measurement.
{"formula": "BN", "space_group": "Fmm2", "property": "point defect", "of": {"defect": "N vacancy"}, "method": {"name": "r²SCAN+rVV10 supercell at one k-point, searched from several starting structures in PBEsol, corrected for its size, and set against HSE06's band edges", "program": "VASP 6.6.1, with our DFT code for the band edges and the permittivity, and pydefect 0.10.1 for the correction", "known_error": "Seven anion vacancies' levels were 0.6 eV from measured ones on average; formation energies were 0.5 eV off for Schottky and Frenkel pairs, nearly all in halides, and a like calculation of neutral oxygen vacancies was 0.8 eV off."}, "notes": ["Charges from +3 to −1 were calculated, in a supercell of 96 atoms whose images lie 10.0 Å apart. There, at one mean-value k-point, away from Γ, VASP relaxed eleven defect structures with PBEsol, and then, with r²SCAN+rVV10, the best at each charge that the defect held. A relaxation stops, often at its first step in the second functional, once it is predicted to gain under 4 meV more in the first or 8 meV in the second, and that gain is counted. One that runs out of steps may have up to 50 meV left. The size correction (after Kumagai and Oba) uses a static permittivity of 3.0 to 6.3 by axis.", "The remaining notes are on the crystal's structure and ground state.", "The gap in r²SCAN+rVV10 is typically 20 to 30% too narrow, by our tests."], "caution": "Some of these results are doubtful; see the notes after them.", "structure": {"cell": {"a": 2.502, "b": 6.587, "c": 4.327}, "sites": [["B", "4a", 0, 0, 0], ["N", "4a", 0, 0, 0.3335]], "relaxed_in": "r²SCAN+rVV10", "starting_structure": "a calculated one from the Materials Project"}, "values": {"stable_charges": null, "transition_levels": null, "formation_energy_with_fermi_level_at_valence_band_top_eV": null, "formation_energy_with_fermi_level_in_mid_gap_eV": null}, "ground_state": {"method": "r²SCAN+rVV10", "program": "our DFT code", "energy_above_hull_meV_per_atom": 0, "magnetic_order": "none"}, "notes_on_the_results": {"notes": ["The band edges are HSE06's, by our DFT code, 4.7 eV apart. Aligned by the mean electrostatic potential, HSE06's valence-band top lies 0.53 eV below r²SCAN+rVV10's, and its conduction-band bottom 0.25 eV above r²SCAN+rVV10's, whose gap is 3.90 eV with the supercell's settings. Unless it is said below, a deep level stays put while those edges move, so its depth changes by that edge's shift.", "The defect's levels aren't settled, since at a charge of −1 the whole cell rearranged. Started from the same rearrangement, the perfect supercell falls by 0.20 eV in PBEsol, so at the search's rough settings the crystal itself isn't stable.", "The study goes on without counting those runs of the defect, so none of the numbers below is settled. That leaves no calculated state at a charge of −1, though one there may be stable. It may lie far lower, so any formation energy below may be far too high, and any charge beyond those that were calculated is a guess. As the Fermi level rises through the gap, the defect's charge goes from +1 to 0. (+1/0) lies 3.04 eV above the valence-band top and 1.64 eV below the conduction-band bottom.", "At a charge of +1, its 3 nearest B (at first 1.44 Å away) move by under 0.05 Å on average. At a charge of 0, with one unpaired electron and 55% of the atoms' spin on three B, its 3 nearest B (at first 1.44 Å away) move about 0.15 Å inwards.", "Formation energy, not settled: 4.60 eV with the Fermi level in mid-gap (2.26 eV at the valence-band top and 5.30 eV at the conduction-band bottom), under the conditions of growth that favour the defect most, with a chemical potential, counted from the element at 0 K, of −2.81 eV for N, in equilibrium with elemental B. Under the conditions that favour it least, it costs 1.78 eV more.", "At a charge of 0 the defect can capture a hole from the valence-band top, which frees 3.04 eV. Its luminescence isn't settled, since its levels aren't, so these numbers are only for information. The atoms then move, by 0.9 amu^½ Å in mass-weighted distance, and give 0.57 eV to phonons, so the emission peaks at 2.47 eV. Of that relaxation, 0.14 eV is the correction for the cell's size, mostly for the ions' polarisation beyond it. The motion and its forces are only those within the cell. By the forces that set off that motion, the phonons' mean energy is 111 meV, and so the Huang–Rhys factor is 5.2. That makes the band 0.60 eV wide at half its height in the cold, and 0.60 eV at 300 K. The two states' parabolas cross 2.7 eV up, which is the classical barrier to capture without light. Any error in HSE06's gap passes into these energies.", "At a charge of −1 at least one starting structure didn't settle, or rearranged the whole cell, and is left out.", "These further numbers aren't settled. A state at a charge of −1 isn't counted, since the whole cell rearranged. If it is counted, then by r²SCAN+rVV10's own states, at +1, 0 and −1, (0/−1) lies 0.90 eV below the conduction-band bottom. A rearranged cell's energy may include the 0.20 eV that the perfect supercell gains too."]}, "run_times": {"this_property": ["Our DFT code, r²SCAN single point, 2 runs (2 atoms): 4 s (480 k-points) and 6 s (1,920 k-points) on 4 vCPUs (AMD EPYC).", "Our DFT code, r²SCAN single point with band energies, 3 runs (2 atoms): from 5 s (480 k-points, bands at 18 k-points) to 7 s (480 k-points, bands at 499 k-points) on 4 vCPUs (AMD EPYC), summing to 18 s.", "Our DFT code, HSE06 single point with band energies (2 atoms, 360 k-points, bands at 2 k-points): 6 s on 16 vCPUs (AMD EPYC).", "Our DFT code, r²SCAN DFPT Γ-point phonons, permittivity and Born charges with their ground state (2 atoms, 480 k-points, further k-points of its own for the field's response): 9 s on 4 vCPUs (AMD EPYC).", "pydefect, finite-size charge corrections, 13 runs: 1 to 3 s each on 4 vCPUs (AMD EPYC), summing to 28 s.", "Its runs, timed or not, include those on the perfect crystal, and any on an element, but not those behind its hull of competing phases."]}}